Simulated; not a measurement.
{"formula": "Ba2Lu2O5", "space_group": "Ima2", "property": "surface energy and band edges", "of": {"face": "(1 0 1)", "terminations": ["Lu, with BaO2 at 0.67 Å beneath it as cut", "Ba, with O at 0.33 Å beneath it as cut"]}, "method": {"name": "r²SCAN on a slab", "program": "dft"}, "notes": ["The cut breaks 14.4 Ba–O (2.79 to 3.29 Å) and 7.2 Lu–O (2.10 to 2.31 Å) bonds per nm², for the two new faces together.", "The slab's two sides differ, so its energy and stress are their means, and any pair of numbers is in the order of the terminations.", "The slab is bare and stoichiometric. A learned potential (PET-OMat) chose its cut.", "The remaining notes are on the crystal's structure and ground state.", "The gap in r²SCAN is typically 20 to 30% too narrow, by our tests."], "caution": "Some of these results are doubtful; see the notes after them.", "structure": {"cell": {"a": 16.55, "b": 6.312, "c": 6.132}, "sites": [["Ba", "8c", 0.1071, 0.0222, 0], ["Lu", "4a", 0, 0, 0.4933], ["Lu", "4b", 0.25, 0.5691, 0.0316], ["O", "4b", 0.25, 0.6412, 0.3651], ["O", "8c", 0.0113, 0.7456, 0.2461], ["O", "8c", 0.1373, 0.0642, 0.4721]], "relaxed_in": "r²SCAN", "starting_structure": "a calculated one from the Open Quantum Materials Database", "slab": {"atoms": 54, "thickness_A": 17.3, "surface_cell": {"a": 6.31, "b": 9.37, "gamma": 109.7}}}, "values": {"mean_surface_energy_J_per_m2": null, "ionisation_energy_eV": null, "electron_affinity_eV": null}, "ground_state": {"method": "r²SCAN", "program": "dft", "energy_above_hull_meV_per_atom": 36, "magnetic_order": "none"}, "notes_on_the_results": {"notes": ["As cut, the slab has an electric field inside, from a polar cut or from charge that passes between its sides, and it wasn't relaxed. Another termination of this face needn't have one. Such a field tilts a slab's levels, and makes its energy depend on its thickness. So its figures are unreliable, and none is given as a value.", "The remaining notes are on the crystal's structure and ground state.", "Another structure of this formula, one built by analogy in space group Pbam, lies 6 meV per atom below the crystal."], "on_the_method": {"known_error": "None applies, since it gives no value."}}, "run_times": {"this_property": ["The learned potential PET-OMat, first guess at the structure, which DFT may not use (18 atoms): 13 s on 4 vCPUs (AMD EPYC).", "The learned potential PET-OMat, screening and relaxations of candidate slabs, 5 runs (at most 128 atoms): from 1.7 min (1 face) to 4.7 min (12 faces) on 16 vCPUs, summing to 15 min.", "r²SCAN single point, 22 runs: from 21 s (36 atoms, 30 k-points) to 21 min (90 atoms, 42 k-points, cell with vacuum) on 16 vCPUs, summing to 81 min.", "r²SCAN single point, 3 runs (18 atoms): from 24 s (54 k-points) to 38 s (48 k-points) on 4 vCPUs (AMD EPYC), summing to 96 s.", "r²SCAN single point, 2 runs: 46 s (18 atoms, 63 k-points) and 67 s (36 atoms, 30 k-points) on 4 vCPUs (Intel Xeon 6975P-C).", "r²SCAN single point (18 atoms, 735 k-points): 5 s on one H100 GPU.", "r²SCAN relaxation in a fixed cell, 2 runs (4 k-points, cell with vacuum, 6 steps): 76 s (72 atoms) and 1.9 min (108 atoms) on 16 vCPUs (AMD EPYC).", "r²SCAN single point with band energies (108 atoms, 6 k-points, bands at 14 k-points, cell with vacuum): 3.7 min on 16 vCPUs (AMD EPYC).", "r²SCAN single point with band energies, 2 runs (18 atoms, 32 k-points, bands at 1 k-point): 14 to 19 s each on 4 vCPUs.", "HSE06 single point, 2 runs: 28 s (18 atoms, 32 k-points) and 2.1 min (72 atoms, 2 k-points, cell with vacuum) on 16 vCPUs (AMD EPYC).", "Together these used 28 vCPU-hours and 5 s of an H100.", "These runs were for 8 cuts of its faces together."]}}